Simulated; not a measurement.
{"formula": "Cu3MnTe2S2", "space_group": "Cmm2", "property": "magnetocrystalline anisotropy and orbital moments", "method": {"name": "r²SCAN with spin–orbit coupling, in the projected form, by second variation, summed by tetrahedra", "program": "dft", "known_error": "On 20 ferromagnetic metals in our tests, given their measured structures and orders, it had the measured easy direction for 16 and the anisotropy constant within a factor of two for 10, but another order can reverse its sign. r²SCAN has no unique form for spins that can tilt. On 60 random magnets with small cells, in the DFT code but with smearing, older PAW data and coarser k-meshes, the spin–orbit part in its multicollinear form, which we trust less, differed from the projected form's by a median of 21%, and had the other sign for 6. In the projected form, second variation came within 10% of self-consistent runs for 56 of the 58 of those that had both."}, "notes": ["The anisotropy is for 0 K, and includes the dipolar energy. We haven't tested the orbital moments against measurements.", "An element's sites are numbered as they come in the structure.", "The remaining notes are on the crystal's structure and ground state.", "Without a U, r²SCAN can turn an insulating sulfide or selenide with moments into a metal, as r²SCAN did GaV₄S₈ in our tests, though most such metals had no gap in HSE06 either.", "r²SCAN can give a metal moments that are too large, or that the real one lacks, and can choose the wrong order."], "structure": {"cell": {"a": 7.793, "b": 8.172, "c": 5.597}, "sites": [["Cu", "2a", 0, 0, 0], ["Cu", "4c", 0.25, 0.25, 0.4546], ["Mn", "2a", 0, 0, 0.4834], ["Te", "4d", 0.2728, 0, 0.7405], ["S", "4e", 0, 0.2211, 0.2511]], "relaxed_in": "r²SCAN", "starting_structure": "a calculated one, made by putting other elements into a structure from the Materials Project or the Crystallography Open Database and relaxing it with the learned potential PET-OMat"}, "values": {"anisotropy_constant_MJ_per_m3": 1.8, "anisotropy_energy_meV_per_magnetic_atom": 2.0, "easy_axis": "b", "hard_axis": "c", "direction_is_clear_of_the_k_point_error": true, "spin_magnetisation_T": 0.14, "orbital_moments_μB": {"spins along b": {"Cu1": 0.0, "Cu2": 0.015, "Mn": 0.082, "Te": 0.036, "S": -0.009}, "spins along a": {"Cu1": 0.025, "Cu2": 0.004, "Mn": -0.011, "Te": 0.029, "S": -0.014}}}, "ground_state": {"method": "r²SCAN", "program": "dft", "energy_above_hull_meV_per_atom": 76, "magnetic_order": "ferromagnetic"}, "notes_on_the_results": {"notes": ["Spin–orbit coupling is added to the collinear state by second variation. In r²SCAN the spin moments within atomic spheres are Cu1 −0.14, Cu2 −0.14, Mn 2.98, Te −0.14, S −0.09 μB.", "The easiest direction is b. Spins along a cost 2.00 meV per magnetic atom more, and along c, the hardest, 2.90. The barrier between the first two is K = 1.80 MJ/m³, to within about 0.07 from the k-points and how they are summed.", "In meV per magnetic atom, the energy along a less that along b is made of +1.89 from spin–orbit coupling in second variation with smearing, +0.11 from removing the smearing and +0.00 from the dipolar fields between the atoms (without a sample's shape). Half the change in each element's spin–orbit energy is Cu −0.18, Mn −0.40, Te +2.18, S +0.10. That splits what two elements cause together equally between them, and would add up to the first part if second order were exact.", "Orbital moments are means over a site's atoms, projected on orthogonalised (Löwdin) atomic orbitals, in second variation, and positive where parallel to the atom's spin.", "The anisotropy field 2|K|/M would be 33.4 T and the hardness 11.11, but no field, magnetic hardness or energy product is given as a value where μ₀M is under 0.2 T.", "The dipolar part is summed over the spin density of the run without spin–orbit coupling. It leaves out each atom's field on itself, taking an atom to be all the points that lie nearest to it.", "In its projected form, r²SCAN sees the spin density only along the direction that is being tested, so a tilt of the spins away from that direction has no exchange field.", "The finest k-mesh has 6,750 points. The directions' energies are summed on it by tetrahedra, which have no smearing but converge more slowly with the k-mesh. The density, the spin and orbital moments and the elements' shares have a Gaussian smearing of 0.1 eV. The PAW data and the cutoff, of 528 eV, are the defaults of the DFT code."]}, "run_times": {"this_property": ["r²SCAN single point (8 atoms, 250 k-points, spin-polarised): 44 s on 4 vCPUs (Intel Xeon).", "NumPy and SciPy, dipolar sum over the spin density: 6 s on 4 vCPUs (Intel Xeon).", "r²SCAN single point with force-theorem magnetic anisotropy, continued from the converged state, 2 runs (8 atoms, 250 k-points, spin-polarised): 5.7 min (2,000-point k-mesh for the non-self-consistent bands) and 13 min (6,750-point k-mesh for the non-self-consistent bands) on 4 vCPUs (Intel Xeon).", "Together these used 79 vCPU-minutes."]}}